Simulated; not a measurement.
{"case": "Se in place of Si at the interface of Y₃Si₅(0001) on Si(111)", "method": "The results below are calculated by density functional theory, and not measured. Each follows the name of its functional. The learned potential PET-MAD relaxed 219 starting structures. From its lowest, undistorted sites and displacements of the best, r²SCAN in our DFT code (PAW, 500 eV, Gaussian smearing of 0.1 eV) relaxed 17 to 0.02 eV/Å on a shifted 3×2 k-mesh, and gave the listed sites' values on 6×4. The slab has a dipole correction. Its two ends are held, at the distance that PET-MAD's relaxation or else the clean cell gave, unless r²SCAN's stress across it was over 0.3 GPa and so reset that. HSE06, also in our DFT code, ran on the whole cell at r²SCAN's structures. Its value is its difference from r²SCAN on 4×3, added to r²SCAN's. Taking that on 3×2 instead moves the energies and shifts that are given by up to 0.02 eV. For 4 of HSE06's sites our DFT code warned that a state with a gap or unpaired electrons might lie lower, which wasn't pursued. Band edges are the bulk crystal's in the same functional, placed in the cell by the potential at its atoms. For the lower density, only each region's lowest site, and any undistorted rival of a distorted one, were relaxed again by r²SCAN in a wider cell, with spin where they had it and values on 3×3. The meshes leave a change of under about 0.03 eV between the densities unresolved. A site has spin only where a moment is given. Nothing has spin–orbit coupling.", "check_against_measurements": "This method failed its check against measurements: r²SCAN missed 14 segregation and partition energies at silicides and germanides by 0.46 eV (root mean square), against 0.28 eV for guessing zero, though nearly all of those rest on one study each and about half weren't at equilibrium. Its shifts at the lowest site missed 22 measured changes in the effective barrier, mostly at unknown densities of dopant, by 0.26 eV, against 0.29 eV for guessing no change, and had the right sign for only 11 of the 15 that were 0.1 eV or more. No measurement tested the segregation energy from the semiconductor's interior, which site is lowest, the barriers themselves, or any value in HSE06 or at the lower density.", "numerical_checks": "In 24 cases at contacts, r²SCAN single points in VASP came within 0.08 eV of our DFT code's for one segregation energy each and any shift, and a finer k-mesh moved those by up to 0.04 eV. A longer search found no lower site for that energy but for a form of Se in Si that only a dense sheet can take. A slab thinner by a fifth moved four dopants' energies at one contact by up to 0.07 eV from the semiconductor's interior and 0.13 eV from the metal's.", "limits": "This is one ordered interface at 0 K, with one dopant atom in each cell. It has no steps, dislocations, vacancies, clusters or second phases, which can dominate a real sample, and nothing tests whether so much of the dopant would dissolve.", "interface": "Calculated figures here are r²SCAN's, unless another method is named. Y₃Si₅ (AlB₂ type with ordered vacancies, space group P-62m, with a = 6.64 and c = 4.16 Å before straining) is laid with its (0001) face on Si(111), and its [−1 0 1 0] direction along the semiconductor's [1 0 −1]. The semiconductor has r²SCAN's own lattice, and the contact is strained to fit it, by +0.4% both along that direction and across it. This orientation was picked because it fits a small cell, and needn't be the one in which a real film grows. The Si ends in a plane of 6 Si. The next plane has 6 Y, and the one over it 10 Si. The bonds from the semiconductor to the contact, up to 1.2 times the sum of the covalent radii, are 24 Si–Y of 3.02 to 3.09 Å. The slab has 29 Å of the semiconductor under 14 Å of the contact. The contact's far face is held on the strained crystal's sites, and is bare. Hydrogen closes every bond of the semiconductor's far face. The learned potential PET-MAD searched over where each crystal ends and how the two lie, with single atoms of Y and Si added or removed, and r²SCAN relaxed 4 of its lowest structures. The lowest of those was taken. Short anneals with that potential then found no lower arrangement of the same atoms. The search may have missed a lower structure, and kept only abrupt ones, so any mixing or further reaction of the two crystals is left out. The structure wasn't compared with a measured one.", "definitions": "The segregation energy is that of the cell with Se on the lowest site found at the interface, less that with it on the lowest found in one side's interior, both in place of Si. It is negative where the dopant prefers the interface, which reaches from about 4.5 Å under the boundary to 4.1 Å over it. The boundary is the height at which Si, below, meets Y₃Si₅. The energies in sites count from that lowest site at the interface. Every cell is neutral and has one dopant, so in an interior too the dopants form a sheet. Its carriers can pass to the other side, 1 to 2 nm away, so that reference isn't a bulk crystal's at a set Fermi level. The shift is the doped cell's barrier for electrons less the clean cell's, from the electrostatic potential at the deep atoms of each side, so that it includes any band bending in the first 1 to 2 nm. The barrier for holes changes by as much the other way. A barrier lies between the Fermi level and a band edge of bulk Si, and is negative where the Fermi level is in that band. Se was also tried in place of Y or as an interstitial, with DFT only where the potential put that near the lowest. Sites that replace different atoms are compared at the chemical potentials that the crystals Si and Y₃Si₅ set.", "warnings": ["Some of these results are doubtful; see the notes after them."], "dopant_density_in_1e14_per_cm2": 1.3, "segregation_energy_eV": {"from the interior of Si": {"r2SCAN": -1.66, "HSE06": -1.77}, "from the interior of Y₃Si₅": {"r2SCAN": 0.99, "HSE06": 0.95}}, "electron_barrier_shift_eV": {"r2SCAN": -0.04, "HSE06": -0.05}, "lowest_site_at_the_interface": {"relaxed_in": "r2SCAN", "place": "the second atomic layer of Y₃Si₅", "sort": "in place of Si", "height_over_the_boundary_A": 3.0, "neighbours": "4 Y at 2.76 to 2.98 Å and 3 Si at 2.78 to 2.98 Å", "replaces_atom": 118, "moved_off_that_site_A": 0.9}, "partition_energy_eV": {"inside Y₃Si₅ less inside Si": {"r2SCAN": -2.66, "HSE06": -2.73}}, "barriers_eV": {"r2SCAN": {"clean": {"for electrons": 0.1, "for holes": 0.68}, "doped": {"for electrons": 0.06, "for holes": 0.72}}, "HSE06": {"clean": {"for electrons": 0.19, "for holes": 0.96}, "doped": {"for electrons": 0.14, "for holes": 1.01}}}, "at_a_lower_density_in_r2SCAN": {"dopant_density_in_1e14_per_cm2": 0.65, "segregation_energy_eV": {"from the interior of Si": -1.61, "from the interior of Y₃Si₅": 1.48}, "electron_barrier_shift_eV": -0.02, "neighbours_at_the_interface": "4 Y at 2.78 to 2.96 Å and 4 Si at 2.91 to 2.93 Å"}, "sites": [{"relaxed_in": "r2SCAN", "place": "the interior of Si", "sort": "in place of Si", "height_over_the_boundary_A": -14.5, "neighbours": "4 Si at 2.53 to 2.57 Å", "replaces_atom": 52, "counts_as_the_interface": false, "energy_eV": {"r2SCAN": 1.66, "HSE06": 1.77}, "raises_the_upper_ends_levels_against_the_lowers_by_eV": {"r2SCAN": 0.13}}, {"relaxed_in": "r2SCAN", "place": "the sixth atomic layer of Si", "sort": "in place of Si", "height_over_the_boundary_A": -8.2, "neighbours": "4 Si at 2.53 to 2.56 Å", "replaces_atom": 56, "counts_as_the_interface": false, "energy_eV": {"r2SCAN": 1.64}}, {"relaxed_in": "r2SCAN", "place": "the third atomic layer of Si", "sort": "in place of Si", "height_over_the_boundary_A": -4.4, "neighbours": "4 Si at 2.49 to 2.65 Å", "replaces_atom": 104, "counts_as_the_interface": true, "energy_eV": {"r2SCAN": 1.54, "HSE06": 1.64}, "electron_barrier_shift_eV": {"r2SCAN": -0.07, "HSE06": -0.14}}, {"relaxed_in": "r2SCAN", "place": "the first atomic layer of Si", "sort": "in place of Si", "height_over_the_boundary_A": -1.1, "neighbours": "3 Si at 2.58 to 2.73 Å and 3 Y at 3.09 to 3.12 Å", "replaces_atom": 106, "counts_as_the_interface": true, "energy_eV": {"r2SCAN": 0.55}, "electron_barrier_shift_eV": {"r2SCAN": -0.07}}, {"relaxed_in": "r2SCAN", "place": "the second atomic layer of Y₃Si₅", "sort": "in place of Si", "height_over_the_boundary_A": 3.0, "neighbours": "4 Y at 2.76 to 2.98 Å and 3 Si at 2.78 to 2.98 Å", "replaces_atom": 118, "moved_off_that_site_A": 0.9, "counts_as_the_interface": true, "energy_eV": {"r2SCAN": 0.0, "HSE06": 0.0}, "electron_barrier_shift_eV": {"r2SCAN": -0.04, "HSE06": -0.05}}, {"relaxed_in": "r2SCAN", "place": "the interior of Y₃Si₅", "sort": "in place of Si", "height_over_the_boundary_A": 7.2, "neighbours": "1 Si at 2.53 Å and 6 Y at 2.92 to 3.09 Å", "replaces_atom": 152, "largest_move_of_another_atom_A": 1.6, "counts_as_the_interface": false, "energy_eV": {"r2SCAN": -0.99, "HSE06": -0.95}}], "change_in_an_electrons_potential_energy": {"about": "In r²SCAN, with the dopant on that lowest site: the median over the other atoms in slices of 4 Å, against the deep atoms of Si.", "height_over_the_boundary_A": [-30, -27, -22, -17, -14, -10, -6, -2, 2, 6, 11, 15], "eV": [0.0, 0.0, 0.0, 0.0, 0.0, 0.0, -0.01, -0.02, 0.06, 0.1, 0.05, 0.03]}, "structures": {"about": "Cartesian positions in Å, both relaxed in r²SCAN. The doped one has the lowest site at the interface, and began from PET-MAD's relaxed structure. Atoms count from 1.", "cell": [[0.0, 6.6678, 0.0], [-11.5489, 0.0, 0.0], [0.0, 0.0, 60.2262]], "boundary_z": 38.19, "held_atoms": [1, 2, 8, 9, 15, 16, 22, 23, 29, 30, 36, 37, 43, 44, 45, 46, 47, 48, 162, 163, 164, 165, 166, 167, 168, 169, 183, 184, 185, 186, 187, 188, 189, 190], "clean": ["Si -1.926 3.339 7.995", "Si -0.001 4.450 8.755", "Si 0.000 4.450 11.110", "Si -9.624 5.561 11.897", "Si -9.623 5.561 14.254", "Si -7.699 0.004 15.040", "Si -7.698 0.004 17.397", "Si -3.851 0.005 7.995", "Si -1.926 1.116 8.755", "Si -1.925 1.116 11.110", "Si 0.000 2.227 11.897", "Si 0.001 2.227 14.254", "Si -9.623 3.338 15.040", "Si -9.623 3.338 17.397", "Si -9.625 3.339 7.995", "Si -7.700 4.450 8.755", "Si -7.699 4.450 11.110", "Si -5.774 5.561 11.897", "Si -5.774 5.561 14.254", "Si -3.849 0.004 15.040", "Si -3.848 0.004 17.397", "Si -0.001 0.005 7.995", "Si -9.625 1.116 8.755", "Si -9.624 1.116 11.110", "Si -7.699 2.227 11.897", "Si -7.699 2.227 14.254", "Si -5.774 3.338 15.040", "Si -5.773 3.338 17.397", "Si -5.775 3.339 7.995", "Si -3.850 4.450 8.755", "Si -3.850 4.450 11.110", "Si -1.925 5.561 11.897", "Si -1.924 5.561 14.254", "Si 0.001 0.004 15.040", "Si 0.001 0.004 17.397", "Si -7.700 0.005 7.995", "Si -5.776 1.116 8.755", "Si -5.775 1.116 11.110", "Si -3.850 2.227 11.897", "Si -3.849 2.227 14.254", "Si -1.924 3.338 15.040", "Si -1.923 3.338 17.397", "H -1.925 3.338 6.500", "H -3.851 0.006 6.500", "H -9.625 3.338 6.500", "H -0.001 0.005 6.500", "H -5.775 3.339 6.500", "H -7.701 0.005 6.500", "Si -5.773 1.115 18.184", "Si -5.772 1.115 20.541", "Si -3.848 2.226 21.327", "Si -3.847 2.226 23.685", "Si -1.922 3.337 24.471", "Si -1.921 3.337 26.828", "Si 0.004 4.448 27.614", "Si -11.545 4.448 29.972", "Si -9.620 5.558 30.758", "Si -7.698 4.449 18.184", "Si -7.697 4.449 20.541", "Si -5.772 5.560 21.327", "Si -5.772 5.560 23.685", "Si -3.847 0.003 24.471", "Si -3.846 0.003 26.829", "Si -1.921 1.114 27.614", "Si -1.921 1.114 29.972", "Si 0.004 2.225 30.758", "Si -1.923 1.115 18.184", "Si -1.923 1.115 20.541", "Si 0.002 2.226 21.327", "Si 0.003 2.226 23.685", "Si -9.621 3.337 24.471", "Si -9.621 3.337 26.829", "Si -7.696 4.448 27.614", "Si -7.695 4.448 29.972", "Si -5.770 5.558 30.758", "Si -3.848 4.449 18.184", "Si -3.848 4.449 20.541", "Si -1.923 5.560 21.327", "Si -1.922 5.560 23.685", "Si 0.003 0.003 24.471", "Si 0.003 0.003 26.829", "Si -9.621 1.114 27.614", "Si -9.620 1.114 29.972", "Si -7.695 2.225 30.756", "Si -9.623 1.115 18.184", "Si -9.622 1.115 20.541", "Si -7.697 2.226 21.327", "Si -7.697 2.226 23.685", "Si -5.772 3.337 24.471", "Si -5.771 3.337 26.829", "Si -3.846 4.448 27.614", "Si -3.846 4.447 29.972", "Si -1.921 5.559 30.756", "Si 0.001 4.449 18.184", "Si 0.002 4.449 20.541", "Si -9.622 5.560 21.327", "Si -9.621 5.560 23.685", "Si -7.696 0.003 24.471", "Si -7.696 0.003 26.828", "Si -5.771 1.114 27.614", "Si -5.770 1.114 29.972", "Si -3.846 2.225 30.758", "Si -5.770 5.557 33.117", "Si -3.844 6.668 33.892", "Si -3.843 6.671 36.235", "Si -1.920 1.111 37.129", "Si -1.920 5.558 33.113", "Si 0.004 6.668 33.892", "Si -11.545 6.671 36.235", "Si -9.614 1.116 37.134", "Si -3.845 2.224 33.117", "Si -1.920 3.336 33.891", "Si -1.920 3.338 36.233", "Si 0.000 4.450 37.134", "Y -11.506 0.024 39.259", "Y -3.881 0.023 39.259", "Y -1.919 3.292 39.259", "Si -9.343 1.272 41.312", "Si -6.043 1.271 41.312", "Si -1.919 0.796 41.310", "Si -3.844 2.220 41.227", "Si -11.543 2.221 41.227", "Y -11.438 0.060 43.353", "Y -3.948 0.059 43.353", "Y -1.919 3.213 43.356", "Si -11.544 2.224 33.117", "Si -9.618 3.334 33.892", "Si -9.618 3.337 36.235", "Si -7.694 4.445 37.129", "Si -7.695 2.224 33.113", "Si -5.771 3.334 33.892", "Si -5.770 3.337 36.235", "Si -3.839 4.450 37.134", "Si -9.620 5.557 33.117", "Si -7.695 0.002 33.891", "Si -7.694 0.004 36.233", "Si -5.774 1.116 37.134", "Y -5.732 3.357 39.259", "Y -9.656 3.358 39.259", "Y -7.694 6.626 39.259", "Si -3.569 4.605 41.312", "Si -0.269 4.606 41.312", "Si -7.694 4.129 41.310", "Si -9.618 5.555 41.227", "Si -5.769 5.554 41.227", "Y -5.664 3.393 43.353", "Y -9.723 3.394 43.353", "Y -7.693 6.547 43.356", "Si -3.569 4.603 45.432", "Si -0.268 4.604 45.432", "Si -7.693 4.135 45.438", "Si -9.620 5.554 45.422", "Si -5.766 5.553 45.422", "Y -5.667 3.388 47.500", "Y -9.718 3.389 47.500", "Y -7.692 6.550 47.497", "Si -3.565 4.604 49.577", "Si -0.271 4.605 49.577", "Si -7.692 4.119 49.581", "Si -9.618 5.551 49.599", "Si -5.767 5.551 49.599", "Y -5.673 3.384 51.653", "Y -9.710 3.384 51.653", "Y -7.692 6.556 51.653", "Si -3.569 4.599 53.726", "Si -0.265 4.599 53.726", "Si -7.692 4.126 53.726", "Si -9.617 5.553 53.726", "Si -5.767 5.553 53.726", "Si -9.343 1.270 45.432", "Si -6.042 1.269 45.432", "Si -1.918 0.801 45.438", "Si -3.845 2.219 45.422", "Si -11.540 2.220 45.422", "Y -11.441 0.055 47.500", "Y -3.944 0.055 47.500", "Y -1.918 3.217 47.497", "Si -9.339 1.271 49.577", "Si -6.045 1.270 49.577", "Si -1.917 0.785 49.581", "Si -3.843 2.217 49.599", "Si -11.541 2.217 49.599", "Y -11.447 0.050 51.653", "Y -3.936 0.050 51.653", "Y -1.917 3.222 51.653", "Si -9.344 1.265 53.726", "Si -6.040 1.265 53.726", "Si -1.917 0.792 53.726", "Si -3.842 2.219 53.726", "Si -11.541 2.219 53.726"], "doped": ["Si -1.926 3.339 8.014", "Si -0.001 4.450 8.774", "Si -0.001 4.449 11.129", "Si -9.625 5.560 11.915", "Si -9.625 5.560 14.272", "Si -7.700 0.003 15.058", "Si -7.700 0.003 17.415", "Si -3.851 0.005 8.015", "Si -1.926 1.116 8.774", "Si -1.926 1.116 11.129", "Si -0.001 2.226 11.915", "Si -0.001 2.226 14.272", "Si -9.625 3.337 15.058", "Si -9.625 3.336 17.415", "Si -9.625 3.339 8.014", "Si -7.700 4.450 8.774", "Si -7.700 4.449 11.129", "Si -5.775 5.560 11.915", "Si -5.775 5.560 14.272", "Si -3.850 0.003 15.058", "Si -3.850 0.003 17.415", "Si -0.001 0.005 8.015", "Si -9.625 1.116 8.774", "Si -9.625 1.116 11.129", "Si -7.700 2.226 11.915", "Si -7.700 2.226 14.272", "Si -5.775 3.337 15.058", "Si -5.775 3.336 17.415", "Si -5.775 3.339 8.014", "Si -3.850 4.450 8.774", "Si -3.850 4.449 11.129", "Si -1.926 5.560 11.915", "Si -1.925 5.560 14.272", "Si -0.001 0.003 15.058", "Si -0.001 0.003 17.415", "Si -7.700 0.005 8.014", "Si -5.776 1.116 8.774", "Si -5.776 1.116 11.129", "Si -3.851 2.226 11.915", "Si -3.850 2.226 14.272", "Si -1.925 3.337 15.058", "Si -1.925 3.336 17.415", "H -1.925 3.338 6.519", "H -3.851 0.006 6.520", "H -9.625 3.338 6.519", "H -0.001 0.005 6.520", "H -5.775 3.339 6.519", "H -7.701 0.005 6.519", "Si -5.775 1.113 18.201", "Si -5.775 1.113 20.559", "Si -3.850 2.224 21.344", "Si -3.850 2.223 23.702", "Si -1.926 3.334 24.488", "Si -1.926 3.334 26.845", "Si -0.001 4.445 27.631", "Si -11.550 4.445 29.988", "Si -9.624 5.554 30.773", "Si -7.700 4.447 18.201", "Si -7.700 4.447 20.558", "Si -5.775 5.558 21.344", "Si -5.775 5.557 23.702", "Si -3.850 0.000 24.488", "Si -3.850 0.000 26.845", "Si -1.926 1.111 27.630", "Si -1.927 1.111 29.987", "Si -0.002 2.222 30.772", "Si -1.925 1.113 18.201", "Si -1.925 1.113 20.558", "Si -0.001 2.224 21.344", "Si -0.001 2.224 23.702", "Si -9.625 3.334 24.488", "Si -9.625 3.334 26.845", "Si -7.700 4.445 27.631", "Si -7.700 4.444 29.988", "Si -5.777 5.555 30.776", "Si -3.850 4.447 18.201", "Si -3.850 4.447 20.558", "Si -1.925 5.558 21.344", "Si -1.926 5.557 23.701", "Si -0.001 0.000 24.487", "Si -0.001 0.000 26.844", "Si -9.625 1.111 27.630", "Si -9.626 1.110 29.988", "Si -7.701 2.220 30.772", "Si -9.625 1.113 18.201", "Si -9.625 1.113 20.559", "Si -7.700 2.224 21.345", "Si -7.700 2.224 23.702", "Si -5.775 3.334 24.488", "Si -5.775 3.334 26.846", "Si -3.850 4.445 27.633", "Si -3.851 4.445 29.992", "Si -1.925 5.557 30.776", "Si -0.001 4.447 18.201", "Si -0.001 4.447 20.558", "Si -9.625 5.558 21.344", "Si -9.625 5.557 23.702", "Si -7.700 0.000 24.487", "Si -7.700 0.000 26.845", "Si -5.775 1.110 27.630", "Si -5.776 1.109 29.987", "Si -3.853 2.220 30.774", "Si -5.777 5.554 33.135", "Si -3.853 6.665 33.913", "Si -3.856 6.656 36.256", "Si -1.927 1.103 37.135", "Si -1.925 5.559 33.135", "Si 0.005 6.670 33.908", "Si -11.541 6.679 36.250", "Si -9.617 1.120 37.189", "Si -3.854 2.220 33.132", "Si -1.930 3.334 33.903", "Si -1.944 3.332 36.244", "Si -0.017 4.450 37.121", "Y -11.558 -0.012 39.267", "Y -3.855 0.046 39.279", "Y -1.888 3.264 39.267", "Se -8.581 1.753 41.157", "Si -5.796 1.221 41.348", "Si -1.909 0.789 41.328", "Si -3.746 2.277 41.234", "Si -11.527 2.160 41.266", "Y -11.453 0.027 43.382", "Y -3.911 0.076 43.370", "Y -1.905 3.205 43.381", "Si -11.552 2.224 33.129", "Si -9.625 3.329 33.905", "Si -9.630 3.328 36.249", "Si -7.703 4.440 37.136", "Si -7.701 2.219 33.130", "Si -5.779 3.331 33.910", "Si -5.775 3.331 36.256", "Si -3.858 4.439 37.183", "Si -9.623 5.554 33.131", "Si -7.702 -0.002 33.912", "Si -7.707 0.006 36.259", "Si -5.780 1.113 37.147", "Y -5.758 3.344 39.325", "Y -9.702 3.448 39.293", "Y -7.623 6.586 39.304", "Si -3.439 4.653 41.322", "Si -0.266 4.538 41.314", "Si -7.672 4.376 41.333", "Si -9.681 5.632 41.285", "Si -5.662 5.559 41.242", "Y -5.654 3.412 43.338", "Y -9.732 3.385 43.325", "Y -7.669 6.580 43.318", "Si -3.580 4.601 45.443", "Si -0.262 4.599 45.441", "Si -7.679 4.103 45.437", "Si -9.602 5.532 45.416", "Si -5.774 5.563 45.412", "Y -5.662 3.396 47.507", "Y -9.707 3.383 47.495", "Y -7.694 6.554 47.487", "Si -3.568 4.604 49.581", "Si -0.263 4.601 49.574", "Si -7.689 4.116 49.582", "Si -9.613 5.549 49.602", "Si -5.767 5.555 49.598", "Y -5.673 3.384 51.653", "Y -9.710 3.384 51.653", "Y -7.692 6.556 51.653", "Si -3.569 4.599 53.726", "Si -0.265 4.599 53.726", "Si -7.692 4.126 53.726", "Si -9.617 5.553 53.726", "Si -5.767 5.553 53.726", "Si -9.352 1.256 45.368", "Si -6.051 1.289 45.431", "Si -1.914 0.803 45.449", "Si -3.849 2.221 45.432", "Si -11.541 2.225 45.437", "Y -11.426 0.054 47.497", "Y -3.951 0.059 47.503", "Y -1.915 3.213 47.503", "Si -9.339 1.269 49.568", "Si -6.047 1.274 49.576", "Si -1.916 0.777 49.579", "Si -3.843 2.214 49.603", "Si -11.539 2.213 49.602", "Y -11.447 0.050 51.653", "Y -3.936 0.050 51.653", "Y -1.917 3.222 51.653", "Si -9.344 1.265 53.726", "Si -6.040 1.265 53.726", "Si -1.917 0.792 53.726", "Si -3.842 2.219 53.726", "Si -11.541 2.219 53.726"]}, "notes_on_the_results": {"warnings": ["On some of the other sites r²SCAN's Fermi level reaches a band edge, which limits their shifts.", "In r²SCAN Se lies lower inside Y₃Si₅ than on any site that was found at the interface.", "In r²SCAN the segregation energy from Y₃Si₅ changes by +0.49 eV at the lower density, so the main value isn't a lone dopant's.", "3 of the relaxed structures had rearranged the cell in a way that also lowers the clean one, and were set aside. So the clean structure isn't the lowest of its composition."]}, "run_times": ["r²SCAN relaxation in our DFT code, 23 runs (190 to 191 atoms): 150 to 454 s each on 16 vCPUs (AMD EPYC).", "search of the dopant's sites with the learned potential PET-MAD (190 atoms): 458 s on 16 vCPUs (Intel Xeon).", "r²SCAN single point in our DFT code, 20 runs (2 to 190 atoms): 3 to 427 s each on 16 vCPUs (AMD EPYC, Intel Xeon).", "r²SCAN single point in our DFT code (190 atoms): 3,212 s on 16 vCPUs (AMD EPYC).", "HSE06 single point in our DFT code, 5 runs (190 atoms): 280 to 471 s each on 60 vCPUs (Intel Xeon).", "HSE06 single point in our DFT code, 5 runs (190 atoms): 207 to 267 s each on 32 vCPUs (AMD EPYC).", "r²SCAN relaxation in our DFT code, 5 runs (380 atoms): 235 to 686 s each on 32 vCPUs (AMD EPYC).", "r²SCAN single point in our DFT code, 5 runs (380 atoms): 298 to 453 s each on 32 vCPUs (AMD EPYC).", "r²SCAN band edges of a bulk crystal in our DFT code, 2 runs (2 atoms): 5 s each on 16 vCPUs (AMD EPYC).", "HSE06 band edges of a bulk crystal in our DFT code (2 atoms): 7 s on 16 vCPUs (AMD EPYC)."]}